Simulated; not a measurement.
{"formula": "TaRh4Pt7", "space_group": "P-1", "property": "relaxed structure and formation energy", "method": {"name": "r²SCAN", "program": "dft", "known_error": "On alloys and other crystals with few anions or none in our tests, it missed measured formation enthalpies by 0.05 eV per atom and volumes by 1.5% on average. Its competing phases and elements may have used any of our builds. Put on one zero, their energies agreed within 0.13 meV per atom in nine of ten, but about one magnetic run in fifty ended in another state."}, "notes": ["A learned potential took the relaxation's first steps, and DFT finished it. No distortion of lower symmetry was looked for, except any that an order of spins or orbitals brings, so the crystal may be unstable against one.", "The values with spin–orbit coupling rest on a further run, with no atom moved. All the others leave it out.", "The hull is built from a list of measured and predicted phases of these elements, in the same method. Most of those were relaxed by a learned potential and then loosely by DFT, which in a few left the potential's cell as it was.", "In our tests the cohesive energies of 22 transition metals missed by 0.4 eV per atom on average, and a compound carries its elements' errors in proportion.", "The states at the Fermi level are averaged over about 0.1 eV.", "A label such as Rh1 counts that element's sites, in the structure's order.", "The formation energy is relative to bcc Ta, fcc Rh and fcc Pt.", "Our list of phases has no other structure of this formula, so none was compared."], "values": {"formation_energy_eV_per_atom": -0.278, "energy_above_hull_meV_per_atom": 55, "cohesive_energy_eV_per_atom": 6.07, "band_gap_eV": 0.0, "states_at_fermi_level_per_eV_per_atom": 1.23, "unenhanced_sommerfeld_coefficient_mJ_per_K2_per_mol_of_atoms": 2.89, "density_g_per_cm3": 18.19, "volume_Å3_per_atom": 14.9, "magnetic_order": "none", "formation_energy_with_spin_orbit_eV_per_atom": -0.274, "band_gap_with_spin_orbit_eV": 0.0, "states_at_fermi_level_with_spin_orbit_per_eV_per_atom": 1.2, "dimensions_of_bonding": 3, "is_polar": false, "nearest_neighbours_Å": {"Rh–Pt": 2.72, "Ta–Pt": 2.72, "Pt–Pt": 2.73}, "neighbours": {"Ta": "10 Pt at 2.72 to 2.77 Å and 2 Rh at 2.74 Å [cuboctahedron]", "Rh1": "9 Pt at 2.73 to 2.79 Å and 3 Rh (1 at 2.73, 1 at 2.74 and 1 at 2.79 Å) [cuboctahedron]", "Rh2": "8 Pt at 2.72 to 2.82 Å, 3 Rh (1 at 2.74, 1 at 2.79 and 1 at 2.80 Å) and 1 Ta at 2.74 Å [cuboctahedron]", "Pt1": "6 Pt (2 at 2.73, 2 at 2.76 and 2 at 2.77 Å), 4 Rh (2 at 2.74 and 2 at 2.79 Å) and 2 Ta at 2.76 Å [cuboctahedron]", "Pt2 and Pt3": "6 Rh at 2.73 to 2.82 Å, 5 Pt at 2.73 to 2.83 Å and 1 Ta at 2.72 to 2.75 Å [cuboctahedron]", "Pt4": "3 Rh (1 at 2.72, 1 at 2.78 and 1 at 2.79 Å), 7 Pt at 2.75 to 2.78 Å and 2 Ta at 2.76 and 2.77 Å [cuboctahedron]"}, "lowest_mixture_of_other_formulas": [{"formula": "TaRh2Pt6", "space_group": "P4_2/mnm", "share_of_atoms": 0.656, "formation_energy_eV_per_atom": -0.434, "structure_is_from": "Alexandria"}, {"formula": "Rh3Pt", "space_group": "I4/mmm", "share_of_atoms": 0.25, "formation_energy_eV_per_atom": -0.023, "structure_is_from": "the Materials Project"}, {"formula": "TaPt8", "space_group": "I4/mmm", "share_of_atoms": 0.094, "formation_energy_eV_per_atom": -0.445, "structure_is_by_analogy": true}], "energy_above_that_mixture_meV_per_atom": 55}, "structure": {"cell": {"a": 4.794, "b": 5.518, "c": 7.298, "alpha": 100.87, "beta": 109.09, "gamma": 90.09}, "sites": [["Ta", "1a", 0, 0, 0], ["Rh", "2i", 0.167, 0.4137, 0.662], ["Rh", "2i", 0.3347, 0.8321, 0.3288], ["Pt", "1c", 0, 0.5, 0], ["Pt", "2i", 0.1621, 0.9184, 0.6656], ["Pt", "2i", 0.3258, 0.3321, 0.3282], ["Pt", "2i", 0.4991, 0.7507, 0.0002]], "relaxed_in": "r²SCAN", "before_relaxation": {"source": "a calculated one from the Alexandria database", "space_group": "P-1", "cell": {"a": 4.835, "b": 5.567, "c": 7.363, "alpha": 100.95, "beta": 109.1, "gamma": 90.1}, "sites": [["Ta", "1a", 0, 0, 0], ["Rh", "2i", 0.1662, 0.4142, 0.6621], ["Rh", "2i", 0.3349, 0.8325, 0.3293], ["Pt", "1c", 0, 0.5, 0], ["Pt", "2i", 0.1621, 0.9189, 0.666], ["Pt", "2i", 0.3264, 0.3319, 0.3282], ["Pt", "2i", 0.4992, 0.7507, 0.0001]]}}, "notes_on_the_results": {"notes": ["No lower state came from starting with parallel or opposed spins. The first, coarse run had moments, which died in the relaxation."]}, "run_times": {"relaxation_and_ground_state": ["The learned potential PET-MAD, first guess at the structure, which DFT may not use (12 atoms): 11 s on 4 vCPUs (Intel Xeon).", "r²SCAN single point (12 atoms, 48 k-points, spin-polarised): 51 s on 4 vCPUs (Intel Xeon).", "r²SCAN single point, 21 runs: from 6 s (12 atoms, 240 k-points, light settings) to 74 s (24 atoms, 120 k-points, spin-polarised, light settings) on 16 vCPUs, summing to 7.1 min.", "r²SCAN relaxation, 2 runs (12 atoms, 240 k-points, spin-polarised, 5 steps): 33 to 48 s each on 16 vCPUs (AMD EPYC).", "r²SCAN single point with band energies (12 atoms, 280 k-points, bands at 580 k-points): 32 s on 16 vCPUs (AMD EPYC).", "r²SCAN single point with density of states (12 atoms, 120 k-points, 960-point k-mesh for the density of states): 13 s on 16 vCPUs (AMD EPYC).", "r²SCAN+SOC single point with density of states (12 atoms, 120 k-points, 960-point k-mesh for the density of states): 85 s on 16 vCPUs (AMD EPYC).", "Together these used 2.9 vCPU-hours."]}}